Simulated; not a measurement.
{"formula": "Sc2InC", "space_group": "P6_3/mmc", "property": "orbital make-up of the electronic states", "method": {"name": "r²SCAN, with Löwdin's projections of the states", "program": "our DFT code", "known_error": "In our tests on 61 crystals, our DFT code and VASP agreed within 0.05 eV on a centre and 1 point on a share nine times in ten, but another choice of orbitals often changes a share by 10 to 60% of itself, and typically moves a centre by 0.1 eV, or by 0.3 for an early metal's d and 0.7 for a metal's p."}, "notes": ["Our DFT code projects the states on free atoms' orbitals, made orthogonal by Löwdin's method, and our own script averages over energy, so counts and shares are approximate.", "A shell's centre is the mean energy of the middle 80% of its filled states, over all its element's atoms, and its marks are the means around their 10% and 90% points. Its count includes its share of the bonds, so a formally empty shell has one too.", "Energies are from the Fermi level, and states are counted down to −17 eV. A shell may have gaps between its marks, so its centre is a mean and needn't be a level. Weight in a distant band can pull a mark far out, and the centre too.", "Densities of states are of both spins, and are converged to about 5%, except beside narrow peaks and in dips. Those at the Fermi level are averaged over about 0.1 eV, so beside a steep edge they take in its tail.", "The rest of the states lies in shells that aren't named, such as most elements' outer s, or in no orbital, as between the atoms. Most metals' empty p shells aren't projected on, so their neighbours' counts and shares take in part of that weight.", "The d shell of Sc is wide enough to take in part of the neighbours' states, so its weight in the filled states and at the Fermi level can be too high.", "These states are calculated without spin–orbit coupling, which would split In 5p."], "structure": {"cell": {"a": 3.347, "c": 15.308}, "sites": [["Sc", "4f", "1/3", "2/3", 0.5799], ["In", "2c", "1/3", "2/3", 0.25], ["C", "2a", 0, 0, 0]], "relaxed_in": "r²SCAN", "starting_structure": "a calculated one from the Materials Project"}, "values": {"filled_shells": {"Sc 3d": {"electrons_per_atom": 1.7, "centre_eV": null, "lower_mark_eV": null, "upper_mark_eV": -0.3}, "In 5s": {"electrons_per_atom": 1.3, "centre_eV": -4.85, "lower_mark_eV": -7.4, "upper_mark_eV": -1.8}, "In 5p": {"electrons_per_atom": 2.3, "centre_eV": -1.86, "lower_mark_eV": null, "upper_mark_eV": -0.2}, "C 2p": {"electrons_per_atom": 3.5, "centre_eV": -2.01, "lower_mark_eV": -3.2, "upper_mark_eV": -1.1}}, "states_at_the_fermi_level_per_eV_per_atom": 0.26, "mean_states_per_eV_per_atom_in_ranges_from_the_fermi_level": {"−1.5 to 0 eV": 0.68, "−0.3 to 0 eV": 0.66, "0 to 0.3 eV": 0.21, "0 to 1.5 eV": 0.39}, "shares_at_the_fermi_level_percent": {"Sc 3d": 46, "In 5p": 41, "In 5s": 6, "C 2p": 2, "the rest": 5}, "states_at_the_fermi_level_per_eV_per_atom_of_its_element": {"Sc 3d": 0.24, "In 5s": 0.065, "In 5p": 0.43, "C 2p": 0.016}}, "ground_state": {"method": "r²SCAN", "program": "our DFT code", "energy_above_hull_meV_per_atom": 4, "magnetic_order": "none"}, "notes_on_the_results": {"notes": ["Part of Sc 3d lies far down, among the s bands, which pull its lower mark down to −6.7 eV, and can pull its centre too, which comes out at −1.92 eV, so neither is given as a value.", "Part of In 5p lies far down, among the s bands, which pull its lower mark down to −5.9 eV, so that isn't given as a value.", "Within 1.5 eV of the Fermi level the density of states, per eV and atom and averaged over about 0.1 eV, is highest (1.35) at −1.30 eV. It stays above half of that from −2.18 to −1.18 eV, which reaches beyond those 1.5 eV. Within 1.5 eV of the Fermi level it is lowest (0.19) at +0.10 eV."]}, "run_times": {"this_property": ["Our DFT code, r²SCAN single point with density of states (8 atoms, 432 k-points, 2,645-point k-mesh for the density of states): 9 s on 16 vCPUs (AMD EPYC)."]}}